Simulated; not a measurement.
{"material": "amorphous SiO₂/largely crystalline HfO₂ with an oxide layer of 75% Tl and 25% Lu", "family": "dipole layers between amorphous silica and largely crystalline hafnia", "design": {"dopant": "Tl", "codopant": "Lu", "share": 25}, "added_cations_1e14_per_cm2": {"Lu": 1.81, "Tl": 5.44}, "method": "Learned potentials made this structure. NEP89 quenched the two films, and PET-MAD relaxed them, and then, with every mass set to 25 u, melted the middle of the stack at 5000 K, held it at 3200 K for 4.5 ps, cooled it to 1400 K in 9 ps and then to 100 K, and relaxed it. r²SCAN at 500 eV (PAW, Γ point, dipole correction) then relaxed it for up to 12 steps, towards 0.12 eV/Å. Atoms tagged 0 stayed where the potentials put them, and those tagged 2 moved as one body. The undoped stacks' and crystalline oxides' values were calculated beforehand in the DFT code, with the same PAW files. A threshold shift is the vacuum step of a blank, which is the same stack with a layer of HfO₂, less this stack's.", "check_against_measurements": "This method missed its check: for six elements, differences between mean shifts were 0.32 V off, where 0.25 was allowed and predicting no change gives 0.44. That supports a large change's direction, and not its size. The other quantities are unchecked. No measured shift was compared for Lu. No measured shift was compared for Tl.", "limits": "There is no silicon channel, gate metal or fixed charge, and the layer was put at the interface by hand. The potentials have no explicit long-range electrostatics. PET-MAD's energies favour large dipoles more than r²SCAN's do, so it probably exaggerates differences between layers. The slab's free faces can set its gap. The melt's height is fixed by an assumed volume for each oxide, which the added thickness mostly repeats.", "note": "This is one small glass. Its step scatters from glass to glass by 0.6 to 1.2 V, depending on the layer, so only the mean of many is a prediction. A state's shares are as the DFT code divides it among the atoms, and another division would give other shares.", "zero_of_the_shifts": "The blank only adds HfO₂ to HfO₂, which should shift nothing, yet its vacuum step lies 0.26 ± 0.05 V from that of the stack with no layer, for an unknown cause. So the zero of these shifts is unsure by about that much, and those from the blank were mostly more negative than the measured ones.", "threshold_shift_of_all_cells_V": {"mean": -0.872, "standard_error": 0.071, "cells": 125, "mean_from_the_stack_with_no_layer": -0.607}, "r2SCAN": {"vacuum_step_hafnia_less_silica_eV": -1.255, "slab_gap_eV": 2.975, "highest_filled_state_shares": {"O": 0.85, "Si": 0.02, "Hf": 0.01, "Tl": 0.09, "Lu": 0.03}, "lowest_empty_state_shares": {"O": 0.27, "Si": 0.0, "Hf": 0.05, "Tl": 0.66, "Lu": 0.01}, "threshold_shift_V": -0.097, "largest_force_left_eV_per_angstrom": 0.716, "dopants": {"Lu": {"effective_coordination_number": 5.16, "oxygen_bond_angstrom": 2.225, "share_of_its_oxygens_on_Si": 0.1, "share_of_its_oxygens_on_Hf": 0.9}, "Tl": {"effective_coordination_number": 3.17, "oxygen_bond_angstrom": 2.618, "share_of_its_oxygens_on_Si": 0.35, "share_of_its_oxygens_on_Hf": 0.65}}, "Si_O_Si_bridges": 48, "oxygens_on_one_Si": 1, "O_O_bonds": 0}, "structure_from_the_learned_potentials": {"cell_angstrom": [10.5, 10.5, 29.0], "elements": "O O O O Si O O Si O Si O Si O O O O O Si Si O O Si Si Si O Si O O O Si O O O Si Si O O O Si O Si O O Si O Si O O Si O O O O O Si O O O O O O Si O Si Si O O O Si O O Si O O Hf O O O O O Hf O Hf Hf O O O Hf Hf O Hf Hf O O Hf Hf O O O O O O O O O Hf O O Hf Hf O O O O O O O Hf O O O Hf Hf Hf O Hf Hf O O O Hf O O O Hf O O O Hf O Hf O Hf O O O Tl Tl O Tl Lu O O Tl Tl Lu Tl O", "tags": "11101010110011101010101001111111010100000111000000000001100111001111000111221212221211212222211111112212122121221211212111211122221221122111212211111111111111", "positions_angstrom": [[0.938, 6.885, 9.596], [7.767, 8.373, 9.604], [9.81, 2.432, 12.028], [5.884, 2.443, 5.528], [0.698, 1.794, 11.485], [0.564, 1.267, 5.443], [7.196, 1.772, 12.017], [8.22, 1.629, 8.328], [8.686, 5.998, 9.462], [3.653, 5.394, 10.514], [4.979, 0.571, 7.293], [3.121, 4.092, 7.71], [5.789, 0.322, 13.55], [0.513, 9.418, 9.733], [2.431, 5.9, 11.49], [8.508, 2.124, 5.288], [9.119, 9.349, 11.637], [9.2, 8.319, 5.905], [1.459, 8.314, 9.007], [8.0, 7.351, 5.299], [5.75, 0.7, 10.043], [5.835, 0.018, 8.546], [7.744, 8.562, 11.211], [1.862, 1.843, 8.805], [3.276, 1.653, 5.659], [4.356, 7.838, 9.068], [8.486, 2.155, 9.806], [3.128, 4.971, 9.058], [7.886, 6.998, 11.778], [1.001, 6.592, 11.187], [10.222, 5.699, 11.614], [0.896, 8.047, 11.956], [7.012, 6.582, 7.576], [8.666, 5.73, 11.066], [3.934, 6.487, 6.197], [2.974, 8.555, 9.546], [9.583, 1.3, 7.525], [5.411, 6.386, 5.503], [4.66, 1.943, 6.477], [0.157, 7.94, 5.256], [6.974, 6.236, 5.975], [0.81, 0.242, 11.994], [3.192, 1.956, 9.724], [8.327, 2.659, 11.319], [1.915, 0.639, 7.713], [9.534, 1.0, 5.921], [1.792, 3.168, 7.842], [2.84, 7.321, 5.338], [8.152, 7.243, 8.536], [7.395, 0.229, 8.14], [2.162, 9.77, 5.452], [4.149, 7.168, 7.639], [7.429, 4.682, 5.656], [3.195, 5.057, 6.422], [1.643, 8.293, 5.835], [4.467, 1.478, 11.991], [4.659, 6.668, 10.213], [9.048, 9.944, 5.654], [7.467, 2.858, 7.57], [6.527, 9.47, 11.688], [4.185, 4.021, 11.211], [5.965, 0.629, 11.85], [4.41, 3.12, 7.567], [1.981, 0.748, 6.068], [3.535, 2.501, 11.22], [0.65, 1.792, 9.863], [5.444, 8.961, 8.776], [2.045, 2.575, 11.976], [7.337, 3.072, 5.962], [9.196, 7.953, 7.508], [1.437, 8.235, 7.432], [0.196, 9.4, 11.33], [7.525, 0.59, 19.752], [0.462, 8.588, 20.062], [2.227, 0.525, 23.316], [0.474, 6.924, 23.741], [4.001, 3.349, 20.021], [2.23, 9.772, 21.732], [5.381, 0.922, 18.403], [5.728, 9.779, 21.729], [9.226, 0.526, 23.314], [5.727, 7.252, 21.929], [9.26, 9.962, 19.544], [5.727, 0.529, 23.313], [5.818, 3.473, 18.059], [0.99, 1.638, 16.423], [5.727, 2.002, 21.923], [7.505, 7.294, 18.494], [7.478, 8.366, 22.212], [7.478, 4.484, 23.686], [5.727, 5.778, 23.317], [0.479, 3.112, 22.214], [3.978, 4.483, 23.689], [2.18, 3.52, 18.056], [9.207, 4.708, 19.597], [0.473, 2.102, 18.377], [7.492, 3.356, 20.038], [2.29, 6.317, 18.064], [0.982, 9.646, 14.906], [2.576, 0.878, 18.413], [0.477, 4.482, 23.686], [9.228, 7.247, 21.92], [9.3, 0.856, 18.017], [7.48, 6.926, 23.739], [1.738, 8.928, 17.817], [7.478, 3.116, 22.212], [2.227, 7.244, 21.926], [8.997, 5.998, 17.929], [3.976, 8.364, 22.216], [7.54, 2.044, 18.289], [7.478, 9.734, 23.687], [0.476, 9.731, 23.683], [7.508, 8.597, 20.102], [2.227, 1.995, 21.925], [3.938, 8.923, 19.908], [3.826, 9.882, 15.796], [3.975, 6.924, 23.744], [5.763, 4.785, 19.615], [9.228, 1.998, 21.925], [5.859, 6.138, 17.966], [0.4, 5.876, 19.642], [2.222, 4.889, 19.572], [3.977, 3.115, 22.214], [1.998, 10.328, 16.339], [7.487, 5.912, 19.975], [2.026, 9.854, 19.655], [2.227, 5.775, 23.318], [5.727, 4.53, 21.731], [3.976, 1.675, 23.74], [3.978, 9.733, 23.689], [3.989, 2.381, 18.157], [7.476, 1.676, 23.738], [9.225, 9.775, 21.729], [0.481, 3.386, 20.066], [5.861, 9.904, 19.59], [9.228, 4.524, 21.728], [0.477, 1.673, 23.744], [0.326, 6.748, 16.113], [0.388, 7.208, 18.002], [4.142, 2.33, 16.123], [9.227, 5.778, 23.312], [0.464, 0.649, 19.848], [0.478, 8.361, 22.211], [2.229, 4.524, 21.733], [8.04, 4.274, 11.424], [4.048, 5.919, 19.859], [2.16, 3.619, 15.31], [9.456, 4.927, 15.683], [9.175, 8.55, 18.072], [6.018, 4.114, 15.66], [4.108, 7.363, 18.291], [7.154, 1.741, 16.348], [5.971, 8.685, 18.026], [9.342, 1.181, 14.965], [9.63, 8.265, 14.704], [5.461, 0.706, 15.521], [3.57, 9.151, 13.349], [9.27, 3.336, 18.064]]}, "structure_after_r2SCAN": {"cell_angstrom": [10.5, 10.5, 29.0], "elements": "O O O O Si O O Si O Si O Si O O O O O Si Si O O Si Si Si O Si O O O Si O O O Si Si O O O Si O Si O O Si O Si O O Si O O O O O Si O O O O O O Si O Si Si O O O Si O O Si O O Hf O O O O O Hf O Hf Hf O O O Hf Hf O Hf Hf O O Hf Hf O O O O O O O O O Hf O O Hf Hf O O O O O O O Hf O O O Hf Hf Hf O Hf Hf O O O Hf O O O Hf O O O Hf O Hf O Hf O O O Tl Tl O Tl Lu O O Tl Tl Lu Tl O", "tags": "11101010110011101010101001111111010100000111000000000001100111001111000111221212221211212222211111112212122121221211212111211122221221122111212211111111111111", "positions_angstrom": [[0.92, 6.887, 9.576], [7.737, 8.365, 9.584], [9.818, 2.513, 11.977], [5.884, 2.443, 5.528], [0.687, 1.819, 11.448], [0.564, 1.267, 5.443], [7.21, 1.764, 12.02], [8.22, 1.629, 8.328], [8.694, 6.0, 9.452], [3.633, 5.404, 10.506], [4.979, 0.571, 7.293], [3.121, 4.092, 7.71], [5.791, 0.237, 13.5], [0.502, 9.433, 9.702], [2.404, 5.906, 11.475], [8.508, 2.124, 5.288], [9.096, 9.345, 11.582], [9.2, 8.319, 5.905], [1.447, 8.318, 9.002], [8.0, 7.351, 5.299], [5.748, 0.7, 10.04], [5.835, 0.018, 8.546], [7.724, 8.55, 11.185], [1.862, 1.843, 8.805], [3.276, 1.653, 5.659], [4.344, 7.841, 9.068], [8.478, 2.143, 9.803], [3.112, 4.974, 9.054], [7.854, 6.99, 11.757], [0.976, 6.6, 11.168], [10.198, 5.708, 11.603], [0.869, 8.064, 11.913], [7.012, 6.582, 7.576], [8.648, 5.729, 11.051], [3.934, 6.487, 6.197], [2.96, 8.551, 9.55], [9.583, 1.3, 7.525], [5.411, 6.386, 5.503], [4.66, 1.943, 6.477], [0.157, 7.94, 5.256], [6.974, 6.236, 5.975], [0.74, 0.277, 11.944], [3.192, 1.94, 9.722], [8.318, 2.67, 11.302], [1.915, 0.639, 7.713], [9.534, 1.0, 5.921], [1.792, 3.168, 7.842], [2.84, 7.321, 5.338], [8.152, 7.243, 8.536], [7.395, 0.229, 8.14], [2.162, 9.77, 5.452], [4.149, 7.168, 7.639], [7.429, 4.682, 5.656], [3.195, 5.057, 6.422], [1.643, 8.293, 5.835], [4.509, 1.523, 11.977], [4.643, 6.673, 10.212], [9.048, 9.944, 5.654], [7.467, 2.858, 7.57], [6.5, 9.452, 11.626], [4.171, 4.033, 11.199], [5.962, 0.608, 11.831], [4.41, 3.12, 7.567], [1.981, 0.748, 6.068], [3.545, 2.507, 11.206], [0.637, 1.825, 9.835], [5.424, 8.97, 8.773], [2.048, 2.57, 11.95], [7.337, 3.072, 5.962], [9.196, 7.953, 7.508], [1.437, 8.235, 7.432], [0.172, 9.419, 11.292], [7.716, 0.612, 19.256], [0.63, 8.576, 19.548], [2.41, 0.54, 22.777], [0.657, 6.939, 23.202], [4.183, 3.373, 19.502], [2.413, 9.787, 21.193], [5.56, 0.937, 17.946], [5.911, 9.794, 21.19], [9.409, 0.541, 22.775], [5.91, 7.267, 21.39], [9.446, 9.964, 19.017], [5.91, 0.544, 22.774], [5.912, 3.507, 17.458], [1.183, 1.643, 15.983], [5.91, 2.017, 21.384], [7.718, 7.311, 17.929], [7.661, 8.381, 21.673], [7.661, 4.499, 23.147], [5.91, 5.794, 22.778], [0.662, 3.126, 21.675], [4.161, 4.498, 23.15], [2.419, 3.582, 17.506], [9.403, 4.733, 19.06], [0.656, 2.099, 17.908], [7.646, 3.384, 19.486], [2.496, 6.419, 17.534], [1.475, 9.67, 14.451], [2.754, 0.949, 18.064], [0.66, 4.496, 23.147], [9.411, 7.262, 21.381], [9.466, 0.887, 17.528], [7.663, 6.941, 23.2], [1.758, 9.069, 17.305], [7.661, 3.131, 21.673], [2.41, 7.26, 21.387], [9.215, 6.029, 17.392], [4.159, 8.379, 21.677], [7.718, 2.08, 17.812], [7.66, 9.749, 23.148], [0.659, 9.746, 23.144], [7.684, 8.594, 19.559], [2.41, 2.01, 21.386], [4.153, 8.94, 19.31], [4.107, 9.206, 15.772], [4.158, 6.939, 23.205], [5.92, 4.832, 19.031], [9.411, 2.013, 21.386], [6.057, 6.252, 17.409], [0.607, 5.881, 19.095], [2.466, 4.948, 19.029], [4.16, 3.13, 21.675], [2.406, 10.437, 15.913], [7.672, 5.927, 19.412], [2.201, 9.852, 19.141], [2.41, 5.79, 22.779], [5.91, 4.545, 21.192], [4.16, 1.69, 23.201], [4.162, 9.748, 23.15], [4.169, 2.396, 17.654], [7.659, 1.691, 23.199], [9.408, 9.79, 21.19], [0.665, 3.404, 19.533], [6.076, 9.911, 19.084], [9.411, 4.539, 21.189], [0.66, 1.688, 23.205], [0.532, 6.775, 15.588], [0.594, 7.233, 17.496], [4.058, 1.608, 15.719], [9.41, 5.792, 22.773], [0.62, 0.637, 19.361], [0.661, 8.376, 21.672], [2.412, 4.538, 21.194], [7.998, 4.279, 11.393], [4.254, 5.966, 19.269], [2.34, 3.572, 14.87], [9.59, 4.976, 15.159], [9.381, 8.584, 17.52], [6.129, 3.347, 14.583], [4.315, 7.506, 17.558], [7.28, 1.646, 15.9], [6.34, 8.882, 17.374], [9.515, 1.169, 14.683], [9.861, 8.501, 14.547], [5.709, 0.136, 15.604], [3.631, 8.838, 13.171], [9.446, 3.357, 17.539]]}, "run_times": ["melt and quench of 2 cells with the learned potential PET-MAD, 64 runs (158 atoms): 1,978 to 5,809 s each on 4 vCPUs (AMD EPYC, Intel Xeon).", "r²SCAN relaxation, 126 runs (158 atoms): 113 to 1,008 s each on 16 vCPUs (AMD EPYC, Intel Xeon).", "HSE06 single point, 3 runs (158 atoms): 393 to 486 s each on 16 vCPUs (AMD EPYC)."]}